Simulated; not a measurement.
{"formula": "NiSe2", "space_group": "Pa-3", "property": "relaxed structure and ground state", "method": {"name": "AM05", "program": "VASP 6.6.1", "in_general": "The crystal is relaxed with density functional theory in VASP, a plane-wave PAW code, using AM05, a GGA functional, with spin. DFT starts from a learned potential's guess (PET-MAD or PET-OMat) where that lies near the starting structure, and from the starting structure too where the guess goes far. A few collinear magnetic orders are tried wherever a moment survives, and the relaxation keeps the starting symmetry unless such an order lowers it. All this is at 0 K, for perfectly ordered crystals, without zero-point energy, spin–orbit coupling, a Hubbard U or long-range dispersion forces. VASP gives the energies, forces and stresses, and our own optimiser moves the atoms and the cell, with the stress corrected for the finite cutoff."}, "structure": {"cell": {"a": 5.821}, "sites": [["Ni", "4a", 0, 0, 0], ["Se", "8c", 0.3737, 0.3737, 0.3737]], "relaxed_in": "AM05", "starting_structure": "a measured one from the Crystallography Open Database", "before_relaxation": {"space_group": "Pa-3", "cell": {"a": 5.961}, "sites": [["Ni", "4a", 0, 0, 0], ["Se", "8c", 0.38, 0.38, 0.38]]}}, "values": {"volume_Å3_per_atom": 16.44, "density_g_per_cm3": 7.3, "formation_energy_eV_per_atom": -0.281, "band_gap_eV": 0.0, "magnetic_order": "none"}, "measured": ["Measured at an unlisted temperature: a = 5.961 Å (Adachi et al., Journal of the Physical Society of Japan 26, 631, 1969; COD 1537617). The relaxed volume is 6.9% smaller. In the measured cell, the relaxed fractional coordinates put every atom within 0.07 Å of its measured place. One Se atom's nearest Se in the measured crystal lies at 2.48 Å, and in the relaxed one those two lie 2.55 Å apart. Either the calculation or the measurement may be at fault, since published coordinates are often much less sure than the cell."], "notes_on_the_results": {"notes": ["Relaxed NiSe₂: space group Pa-3, 12 atoms in the primitive cell, 16.44 Å³ per atom, 7.30 g/cm³", "Neighbours: Ni has 6 Se at 2.41 Å [NiSe₆ octahedron, angles 85 to 95°]. Se has 3 Ni at 2.41 Å and 1 Se at 2.55 Å.", "Formation energy: −0.281 eV per atom, from ferromagnetic fcc Ni (space group Fm-3m) and trigonal Se (space group P3_121).", "Magnetism: no moments. No lower state came from starting with parallel spins.", "Band gap (AM05): none, so it is a metal. The density of states at the Fermi level, averaged over about 0.1 eV, is 0.50 per eV per atom."]}, "run_times": {"this_calculation": ["VASP, AM05 single point, 4 runs (12 atoms): from 35 s (128 k-points, light settings) to 79 s (128 k-points, spin-polarised, light settings) on 16 vCPUs (AMD EPYC), summing to 3.5 min.", "The learned potential PET-OMat, finite-difference Hessian to precondition DFT's relaxation (12 atoms): 12 s on 4 vCPUs (AMD EPYC).", "VASP, AM05 relaxation (12 atoms, 5×5×5 k-mesh, 4 steps): 2.2 min on 16 vCPUs (AMD EPYC).", "VASP, AM05 single point with band energies (12 atoms, 250 k-points, bands at 65 k-points): 1.9 min on 16 vCPUs (AMD EPYC).", "Together these used 2.0 vCPU-hours."]}}